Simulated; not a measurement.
{"formula": "Ag6AuZn", "space_group": "Amm2", "property": "Bader charges", "method": {"name": "r²SCAN, with Bader's analysis of the density", "program": "our DFT code", "known_error": "In our tests on over 100 crystals, our DFT code's and VASP's mean charges of an element differed by 0.01 e in the median, and by about 0.3 e at most, in perchlorates, where our DFT code's match a calculation with all the electrons."}, "notes": ["Sites are numbered by element in the order of the structure's list, and are given only where an element's atoms differ by 0.05 e or more.", "A Bader charge is not an oxidation state: in a salt it's usually smaller, and in an alloy it also counts how the atoms share the space.", "Our own script averages the atoms' charges, and gives any maximum of the density on a bond between two like atoms of a non-metal or metalloid to those atoms.", "Electrons between the atoms, as in an electride, count as an atom's unless the density has a maximum there.", "The values leave out spin–orbit coupling."], "values": {"mean_charges_e": {"Ag": 0.01, "Au": -0.45, "Zn": 0.39}, "charges_of_unlike_sites_e": {"Ag1": 0.06, "Ag2": -0.05, "Ag3": 0.02, "Ag4": 0.0}, "mean_basin_volumes_Å3": {"Ag": 16.9, "Au": 20.1, "Zn": 13.7}}, "structure": {"cell": {"a": 4.696, "b": 5.767, "c": 9.997}, "sites": [["Ag", "2a", 0, 0, 0], ["Ag", "2b", 0.5, 0, 0.1649], ["Ag", "4d", 0, 0.2484, 0.75], ["Ag", "4e", 0.5, 0.2491, 0.9133], ["Au", "2a", 0, 0, 0.5047], ["Zn", "2b", 0.5, 0, 0.6612]], "relaxed_in": "r²SCAN", "starting_structure": "a calculated one from the Alexandria database"}, "ground_state": {"method": "r²SCAN", "program": "our DFT code", "energy_above_hull_meV_per_atom": 27, "magnetic_order": "none"}, "run_times": {"this_property": ["Our DFT code, r²SCAN single point with Bader charges (8 atoms, 672 k-points): 35 s on 16 vCPUs (AMD EPYC)."]}}